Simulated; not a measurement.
{"formula": "C6H3Cl3O", "space_group": "P2_1/c", "property": "electric field gradients and quadrupole couplings", "method": {"name": "r²SCAN+rVV10", "program": "dft", "known_error": "In our tests on 74 crystals, 83 quadrupole couplings of various elements lay typically 10% from the measured ones, and within 25% four times in five, though small ones can be far off."}, "notes": ["The gradients are for atoms at rest. Vzz is the tensor's principal value of largest size. A coupling is the size of eQVzz/h, for the isotope's tabulated quadrupole moment Q (Stone, IAEA, INDC(NDS)-0833, 2021). A site's number counts its element's sites in the structure's order.", "Our tests had no ²H. Where water or a CH₃, NH₃ or NH₄ group turns, a measured coupling is an average, and can be far smaller.", "The remaining notes are on the crystal's structure and ground state.", "In a crystal of molecules, the gap in r²SCAN+rVV10 was typically 35 to 45% narrower than by G₀W₀ in our tests."], "caution": "Some of these results are doubtful; see the notes after them.", "structure": {"cell": {"a": 3.706, "b": 15.555, "c": 11.969, "beta": 93.78}, "sites": [["C", "4e", -0.0015, 0.235, 0.1007], ["C", "4e", 0.0212, 0.0924, 0.1839], ["C", "4e", 0.0747, 0.6469, 0.4048], ["C", "4e", 0.1837, 0.2339, 0.698], ["C", "4e", 0.1961, 0.1271, 0.2796], ["C", "4e", 0.2834, 0.2136, 0.2882], ["H", "4e", 0.0386, 0.5244, 0.3225], ["H", "4e", 0.0249, 0.6565, 0.9726], ["H", "4e", 0.4281, 0.2394, 0.3621], ["O", "4e", 0.11, 0.7149, 0.9864], ["Cl", "4e", 0.2838, 0.6068, 0.5268], ["Cl", "4e", 0.2977, 0.1259, 0.7006], ["Cl", "4e", 0.3162, 0.0595, 0.3919]], "relaxed_in": "r²SCAN+rVV10", "starting_structure": "a measured one from the Crystallography Open Database"}, "values": {"sites": {"C1": {"Vzz_1e21_V_per_m2": -2.51, "asymmetry": 0.4}, "C2": {"Vzz_1e21_V_per_m2": 1.97, "asymmetry": 0.28}, "C3": {"Vzz_1e21_V_per_m2": 3.0, "asymmetry": 0.8}, "C4": {"Vzz_1e21_V_per_m2": 3.31, "asymmetry": 0.66}, "C5": {"Vzz_1e21_V_per_m2": 3.32, "asymmetry": 0.87}, "C6": {"Vzz_1e21_V_per_m2": 2.21, "asymmetry": 0.46}, "H1": {"Vzz_1e21_V_per_m2": 2.87, "asymmetry": 0.07, "isotope": "2H", "quadrupole_coupling_size_MHz": 0.198, "highest_NQR_line_MHz": 0.152}, "H2": {"Vzz_1e21_V_per_m2": 3.9, "asymmetry": 0.14, "isotope": "2H", "quadrupole_coupling_size_MHz": 0.269, "highest_NQR_line_MHz": 0.211}, "H3": {"Vzz_1e21_V_per_m2": 2.81, "asymmetry": 0.08, "isotope": "2H", "quadrupole_coupling_size_MHz": 0.194, "highest_NQR_line_MHz": 0.149}, "O": {"Vzz_1e21_V_per_m2": 15.5, "asymmetry": 0.77, "isotope": "17O", "quadrupole_coupling_size_MHz": 9.59, "highest_NQR_line_MHz": 2.64}, "Cl1": {"Vzz_1e21_V_per_m2": 36.5, "asymmetry": 0.13, "Vzz_axis": "towards a neighbouring C", "isotope": "35Cl", "quadrupole_coupling_size_MHz": 72.2, "highest_NQR_line_MHz": 36.2}, "Cl2": {"Vzz_1e21_V_per_m2": 35.2, "asymmetry": 0.04, "Vzz_axis": "towards a neighbouring C", "isotope": "35Cl", "quadrupole_coupling_size_MHz": 69.5, "highest_NQR_line_MHz": 34.8}, "Cl3": {"Vzz_1e21_V_per_m2": 35.2, "asymmetry": 0.12, "Vzz_axis": "towards a neighbouring C", "isotope": "35Cl", "quadrupole_coupling_size_MHz": 69.4, "highest_NQR_line_MHz": 34.8}}}, "ground_state": {"method": "r²SCAN+rVV10", "program": "dft", "energy_above_hull_meV_per_atom": 211, "magnetic_order": "none"}, "notes_on_the_results": {"notes": ["By Löwdin's projections, Cl1's p orbital along the axis of Vzz holds 1.26 electrons, and the two across it 1.93 each on average; Cl2's p orbital along the axis of Vzz holds 1.27 electrons, and the two across it 1.93 each on average; Cl3's p orbital along the axis of Vzz holds 1.28 electrons, and the two across it 1.94 each on average. These counts move charge from anions to cations, so they compare only between sites with like neighbours, and to about 0.03 electron. In our tests such counts followed large changes of a gradient, but not always those of about 10%.", "Where the asymmetry is near 1, Vzz's sign and axis say little.", "The remaining notes are on the crystal's structure and ground state.", "Its volume ends 5% smaller than in the measured structure from which it began. The calculation leaves out thermal and zero-point expansion."]}, "run_times": {"this_property": ["r²SCAN+rVV10 single point with electric field gradients (52 atoms, 60 k-points): 22 s on 16 vCPUs (Intel Xeon).", "r²SCAN+rVV10 single point (52 atoms, 60 k-points): 59 s on 16 vCPUs (Intel Xeon).", "Together these used 22 vCPU-minutes."]}}